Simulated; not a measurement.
{"formula": "RuZn2Si", "space_group": "P6_3/mmc", "property": "optical response and colour of a metal", "method": {"name": "r²SCAN", "program": "dft", "known_error": "In our tests on 21 metals, its reflectance near 633 nm missed the measured one by 4 percentage points in the median, but by 19 to 28 in copper, TiN and AuAl₂, and in an earlier test by 38 in VN."}, "notes": ["The spectrum is that of independent particles, without local fields or spin–orbit coupling. The free electrons' damping isn't calculated, but taken as 0.1 eV. The transitions between bands are smeared by 0.1 eV, and their lifetimes, which would smooth peaks and dips, are left out.", "A reflectance is a flat surface's at normal incidence, and the colour is that of its mirror reflection in daylight. They and ε are means over polarisations. The film is free-standing and has that mean ε, and the sunlight is AM1.5G. The sphere is far smaller than the wavelength, and a value for a range is a mean over photon energy. The dip is the lowest clear local minimum from 390 to 750 nm, and its place is only rough.", "The lowest plasmon is taken as the first energy at which ε₁ rises through zero with an ε₂ under 2, or under 5 if that zero is sharp. The strongest peak of energy loss can lie far higher. Over 8 eV ε₁ often grazes zero, so the plasmon can be many eV wide, and another zero could have counted. Its energy hasn't been tested against measurement."], "values": {"unscreened_plasma_energy_of_free_electrons_eV": 5.38, "least_unscreened_plasma_energy_over_polarisations_eV": 3.45, "polarisation_of_plasmon_and_onset": "across c", "lowest_plasmon_eV": 17.81, "interband_onset_eV": null, "reflectance_percent": {"450 nm": 43, "550 nm": 46, "633 nm": 41, "650 nm": 40}, "permittivity_at_633_nm": {"ε1": 9.4, "ε2": 14}, "dip_in_reflectance": {"wavelength_nm": 720, "reflectance_percent": 36}, "interband_ε2": {"0.5 eV": 15, "0.75 eV": 12, "1 eV": 10, "1.25 eV": 13, "1.5 eV": 11, "2 eV": 15, "3 eV": 12, "5 eV": 11}, "colour_CIELAB": {"L*": 73, "a*": -3, "b*": 1, "C*": 3}, "sunlight_absorbed_by_an_opaque_piece_percent": 50, "daylight_through_a_10_nm_film_percent": 28, "width_of_hyperbolic_range_eV": 0.0, "absorption_of_a_small_sphere_in_water_um2_per_um3": {"400 to 700 nm": 11, "700 to 1350 nm": 8.5}, "mean_interband_ε2_from_800_to_2500_nm": 12}, "structure": {"cell": {"a": 3.98, "c": 8.512}, "sites": [["Ru", "2c", "1/3", "2/3", 0.25], ["Zn", "4f", "1/3", "2/3", 0.5656], ["Si", "2b", 0, 0, 0.25]], "relaxed_in": "r²SCAN", "starting_structure": "a calculated one from the Alexandria database"}, "ground_state": {"method": "r²SCAN", "program": "dft", "energy_above_hull_meV_per_atom": 89, "magnetic_order": "none"}, "notes_on_the_results": {"notes": ["The free electrons' plasma energy is 5.38 eV (6.1 across c and 3.4 along c). The plasmon is given for light polarised across c, where the crystal conducts best. That polarisation's ε₁ first rises through zero at 1.63 eV, but with an ε₂ of 12 that is too damped to count as a plasmon. The lowest zero that is sharp, or has little loss, is the plasmon at 17.81 eV.", "Up to 8 eV, the mean ε₂ of the transitions between bands has local peaks of 16 at 2.2 eV, 14 at 3.8 eV and 16 at 5.4 eV. For light polarised across c, the ε₂ of the transitions between bands is already over 1 at 0.3 eV, the lowest energy that is looked at, so no onset is given. A clear window, in which it stays under 1 just above the plasmon, is looked for only where the plasmon lies under 5 eV.", "At 633 nm, by axis, ε is 9.8 + 19i across c and 8.6 + 5.0i along c. Depending on the polarisation, it reflects 48% across c and 28% along c, a contrast of 19 points by the unrounded values.", "Between 0.5 and 5 eV, a small sphere of it in water absorbs with its most prominent peak at 4.56 eV, where its cross-section for each volume is 46 μm² per μm³ and ε is 1.1 + 7.4i for the polarisation that absorbs most. The sphere's plasmon needs ε₁ near −3.5 and a small ε₂.", "From 3.21 eV to 4.17 eV, ε₁ is negative for one polarisation and positive for another, and that is the widest of several such stretches. But to count as hyperbolic it has to be larger in size than ε₂ in both, and no such range is 0.05 eV wide. Within that stretch it comes nearest at 3.88 eV, where ε is −2.4 + 9.7i across c and 8.6 + 21i along c."]}, "run_times": {"this_property": ["r²SCAN single point with independent-particle optics (8 atoms, 605 k-points, 93 bands, k·p interpolation between the k-points): 78 s on 4 vCPUs (Intel Xeon)."]}}